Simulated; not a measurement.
{"formula": "K2SO4", "space_group": "Pnma", "property": "the optical frequencies, with the atoms that move in each", "method": {"name": "lattice dynamics at Γ, starting from the crystal as relaxed in RPBE", "program": "our DFT code", "run_in": "RPBE", "as_run": ["Our DFT code calculated the vibrations at Γ by perturbation theory in RPBE, for the relaxed crystal."], "in_general": "The harmonic frequencies at the zone centre of the primitive cell are calculated in the ground state's own method and magnetic order, for a metal or an insulator. They leave out the longitudinal shift, anharmonicity and the rest of the zone, so they can't show that a crystal is stable. Against 15 or more crystals' measurements, r²SCAN's and HSE06's highest frequency was typically 2 or 3% off, more if soft. Our DFT code gives the force constants, or VASP the forces on displaced atoms, from which our own scripts take them. The scripts impose the crystal's symmetry and the acoustic sum rule, and find the modes."}, "notes": ["Our DFT code calculated the vibrations at Γ by perturbation theory in RPBE, for the relaxed crystal."], "caution": "Some of these results are doubtful; see the notes after them.", "structure": {"cell": {"a": 7.855, "b": 6.039, "c": 10.633}, "sites": [["K", "4c", -0.0048, 0.25, 0.1984], ["K", "4c", 0.3242, 0.25, 0.9204], ["S", "4c", 0.2724, 0.25, 0.587], ["O", "4c", 0.1908, 0.25, 0.4578], ["O", "4c", 0.4624, 0.25, 0.5749], ["O", "8d", 0.2153, 0.0457, 0.6572]], "relaxed_in": "RPBE", "starting_structure": "a measured one from the Crystallography Open Database"}, "values": {"lowest_optical_vibration_at_Γ_in_cm⁻¹": 12, "highest_vibration_at_Γ_without_the_longitudinal_shift_in_cm⁻¹": 1097}, "notes_on_the_results": {"notes": ["Optical vibrations at Γ in cm⁻¹, each with the element that has the largest share of its kinetic energy: 12 (70% O), 28 (63% O), 44 (80% O), 47 (89% O), 53 (50% O), 56 (42% O), 59 (70% O), 65 (62% O), 67 (72% K), 71 (87% K), 71 (78% O), 71 (87% O), 76 (53% K), 79 (65% O), 81 (80% K), 83 (60% K), 84 (55% K), 86 (89% K), 87 (41% O), 88 (62% O), 89 (60% K), 89 (53% K), 92 (74% K), 93 (78% K), 95 (57% K), 95 (69% O), 99 (44% O), 100 (46% O), 100 (57% O), 102 (70% K), 103 (59% O), 106 (52% K), 109 (76% K), 112 (54% O), 113 (43% O), 113 (75% K), 114 (68% K), 114 (64% O), 121 (78% K), 125 (53% K), 126 (61% K), 127 (64% K), 142 (42% K), 145 (98% K), 154 (91% K), 412 (100% O), 414 (100% O), 414 (100% O), 414 (100% O), 418 (100% O), 418 (100% O), 420 (100% O), 420 (100% O), 570 (78% O), 572 (79% O), 572 (78% O), 573 (78% O), 573 (80% O), 573 (78% O), 575 (79% O), 576 (79% O), 577 (81% O), 577 (79% O), 579 (80% O), 583 (81% O), 908 (99% O), 908 (99% O), 909 (99% O), 909 (99% O), 1013 (53% O), 1019 (54% O), 1025 (54% O), 1026 (54% O), 1030 (54% O), 1032 (54% O), 1032 (54% O), 1055 (55% O), 1076 (55% O), 1076 (54% O), 1078 (54% O), 1097 (54% O). In a polar crystal these are the transverse frequencies.", "The lowest frequency is too near zero to tell whether the crystal would distort, since for such a vibration a real one under 20 cm⁻¹ can't be told from an imaginary one.", "Each element's frequency in cm⁻¹, if one of its atoms moved in every primitive cell, all in step, with the other atoms held, as a root mean square over sites and directions: K 101, S 759 and O 560. The root mean square of all the frequencies at Γ, with the three acoustic ones as zero, is 514 cm⁻¹."], "on_the_method": {"caveats": ["The lowest frequency is too near zero to tell whether the crystal would distort, since for such a vibration a real one under 20 cm⁻¹ can't be told from an imaginary one."]}}, "run_times": {"this_calculation": ["Our DFT code, RPBE DFPT Γ-point phonons with their ground state (28 atoms, 24 k-points): 2.7 min on 16 vCPUs (AMD EPYC)."]}}